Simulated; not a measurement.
{"subject": "Diffusion of one F adatom on monolayer 1T-HfSe₂", "series": ["Adatoms on monolayer 1T-HfSe₂, in which the adatom changes", "F adatoms on free-standing monolayers, in which the monolayer changes"], "substrate": "The cell has Hf₁₆Se₃₂ and one adatom, in 15.02 × 15.02 Å at 60°, and is 18.6 Å high. The sheet is free-standing, with no atom held, and its unstrained r²SCAN+rVV10 lattice constant is 3.755 Å. The clean slab was relaxed in each semilocal method, also from one random shake, which found nothing lower by over 0.02 eV.", "method": {"r²SCAN+rVV10": "Plane-wave PAW in the DFT code, with a cutoff of 570 eV (the middle of a smooth one), 2 × 2 k-points centred on Γ, Gaussian smearing of 0.01 eV extrapolated to zero, and a dipole correction. Spin is collinear, with a free moment. Each site and saddle is converged to 0.03 eV/Å on DFT's own forces, and each saddle's DFT curvature along its path is negative or nearly zero, unless a doubt says otherwise. Forces had an SCF tolerance of 1e-6 eV an atom, which is looser than the default. Each energy had the default, and the program's search for lower electronic states.", "rev-vdW-DF2": "Converged in the same way at its own lattice constant (-0.1%), with a cutoff of 510 eV. Its points began at r²SCAN+rVV10's, and it had no search of its own for other sites or paths.", "PBEsol": "Converged in the same way at its own lattice constant (-1.2%), with a cutoff of 510 eV. Its points began at r²SCAN+rVV10's, and it had no search of its own for other sites or paths.", "HSE06+D3(BJ)": "Single points on r²SCAN+rVV10's structures, at 510 eV, with the search for lower electronic states. D3 has its published weights, under which its coefficients can jump along a path, so the barriers are HSE06's without it. Only each route's highest saddle was repeated.", "search": "The learned potential PET-MAD-S v1.6.0 and then PET-OMat-S v1.0.0, corrected to this case's 15 r²SCAN+rVV10 points, proposed the structures. From 8 unlike places it found 3 sites and traced 2 paths between sites. Exchange with the surface's atoms isn't covered. Every energy here is DFT's, but which sites a saddle joins, and the stability of each point in other directions, rest on that corrected potential.", "left_out": "The energies have no zero-point or thermal part, and no spin–orbit coupling. The cell is neutral, and the surface has no defects but those named."}, "known_errors": ["Against 87 measured barriers on flat faces, mostly of metals, r²SCAN+rVV10's median error is 26% (0.08 eV), more often too high than too low, which misses our mark of 20%. Between cases that share an adatom or a substrate and differ by over 0.1 eV, it has the right order in 169 of 186 pairs, with a mean error of 47% of the mean difference. The measurements have errors too, and those of different laboratories sometimes differ severalfold. Only 9 of them aren't on metals (Ge(001), Si(001), TiO2(110), graphene), and there the median error is 31% (0.09 eV), or 26% in PBEsol.", "Against 26 measured adsorption energies of metal atoms, nearly all on metals, r²SCAN+rVV10's median error is 26% (0.53 eV; always guessing the measured median gives 15%), and it binds too strongly in 21. That misses our mark of 10%.", "A harder search from other starts, begun on another potential, was made for 10 random cases of this sort. It changed 1 of 8 barriers by over 0.03 eV (+0.03 eV), and 1 more had a value in only one of the searches. Rearranged structures are only met by chance, and it met one over 0.1 eV below the usual search's lowest in none of those cases. In one its lowest site was 0.4 eV (15%) higher.", "In 5 random cases on sheets, a wider cell changed barriers by a mean of 0.01 eV (2% of their mean size) and at most 0.02 eV, and adsorption energies by a mean of 0.03 eV (1% of their mean size) and at most 0.08 eV. In 1 case the larger cell gave no barrier."], "meanings": "An adsorption energy is from the clean slab and the free atom, and is negative where the atom binds. A barrier for hopping is the highest saddle on the lowest route that was found from the adatom's lowest site to a copy of it, less that site's energy. A structure counts as rearranged, and not as a site, if an atom of the slab has left its place, or if the adatom lies over 2 Å below where it would touch the slab from above (by covalent radii).", "doubts": ["Some of these results are doubtful; see the notes after them."], "energies_eV": {"barrier for hopping, in the easiest direction": {"r²SCAN+rVV10": 0.841, "rev-vdW-DF2": 0.798, "PBEsol": 0.814, "HSE06": 0.878}, "adsorption energy": {"r²SCAN+rVV10": -2.984, "rev-vdW-DF2": -3.459, "PBEsol": -3.635, "HSE06+D3(BJ)": -2.562}}, "agreement_between_methods": ["The barrier for hopping spans 0.080 eV among these 4 methods, or 10% of their mean size.", "The adsorption energy spans 1.073 eV among these 4 methods, or 34% of their mean size.", "They agree on the sign of each energy that more than one of them gives."], "rates_per_second": {"about": "At 25, 100, 250 and 400 °C, for crossing one copy of that saddle from the site that its barrier counts from, by transition-state theory with no tunnelling or recrossing. Every method takes r²SCAN+rVV10's prefactors, which treat the adatom alone, on a held slab, as a quantum harmonic oscillator. The prefactors haven't been checked against measurements, and an error of 0.1 eV in a barrier changes a rate 49-fold at 25 °C and 5.6-fold at 400 °C.", "hopping, in the easiest direction": {"prefactor": "4.9e12, 4.8e12, 4.7e12, 4.7e12 (from vibrations of 6.2, 6.2 and 16.3 THz at the site, and 10.0 and 13.4 THz across the saddle)", "r²SCAN+rVV10": "3.0e-2, 2.1e1, 3.7e4, 2.4e6", "rev-vdW-DF2": "1.6e-1, 8.0e1, 9.7e4, 5.0e6", "PBEsol": "8.5e-2, 4.9e1, 6.8e4, 3.8e6", "HSE06": "7.1e-3, 6.7e0, 1.6e4, 1.3e6", "fastest_over_slowest": "23, 12, 5.9, 4"}}, "routes_in_r²SCAN+rVV10": {"barrier for hopping, in the easiest direction": "Routes of this height span the whole plane. On the corrected potential one of them has 2 moves, of 2.6 and 2.6 Å, and advances by (-1.9, 3.2) Å."}, "sites_and_saddles_in_r²SCAN+rVV10": {"lowest site": {"nearest_neighbours_A": "1 Hf at 1.93", "height_over_the_clean_slab's_outermost_atom_A": 1.27, "most_displaced_atom_of_the_slab": "Hf, by 0.90 Å", "adatom's_Bader_charge_e": -0.69, "adatom's_Hirshfeld_moment_muB": 0.0, "atoms_around_the_adatom_A": "F 0.00 0.00 0.00; Hf 0.00 0.00 -1.93; Se -2.22 1.28 -1.10; Se 0.00 -2.56 -1.10; Se 2.22 1.28 -1.10; Se 0.00 1.96 -4.07; Se -1.70 -0.98 -4.07; Se 1.70 -0.98 -4.07"}, "saddle of the hop": {"energy_over_the_lowest_site_eV": 0.841, "place": "0.5 Å from the site above a chalcogen of the lower plane", "nearest_neighbours_A": "1 Hf at 2.01", "height_over_the_clean_slab's_outermost_atom_A": 0.46, "most_displaced_atom_of_the_slab": "Hf, by 0.68 Å", "adatom's_Bader_charge_e": -0.76, "adatom's_Hirshfeld_moment_muB": 0.0, "adatom's_rough_share_of_the_motion_along_the_path": 0.72, "atoms_around_the_adatom_A": "F 0.00 0.00 0.00; Hf 1.28 0.74 -1.36; Se 1.80 -1.76 -0.33; Se -0.63 2.44 -0.34; Se -2.47 -1.41 -0.33; Hf -0.40 -2.40 -1.71; Hf -2.29 0.87 -1.72; Se -0.38 -0.22 -3.23; Se 3.37 1.95 -0.27"}, "other site 1": {"energy_over_the_lowest_site_eV": 0.365, "place": "the site above a chalcogen of the lower plane", "nearest_neighbours_A": "3 Hf at 2.24", "height_over_the_clean_slab's_outermost_atom_A": -0.21, "most_displaced_atom_of_the_slab": "Se, by 0.46 Å", "adatom's_Bader_charge_e": -0.8, "adatom's_Hirshfeld_moment_muB": 0.0, "atoms_around_the_adatom_A": "F 0.00 0.00 0.00; Hf 1.75 1.01 -0.96; Hf 0.00 -2.02 -0.96; Hf -1.75 1.01 -0.96; Se 0.00 2.59 0.38; Se 2.25 -1.30 0.38; Se -2.25 -1.30 0.38; Se 0.00 0.00 -2.79"}}, "clean_surface": {"band_edges_on_a_Γ_centred_3x3_mesh_from_the_vacuum_eV": {"r²SCAN+rVV10": [-5.9, -4.94], "HSE06+D3(BJ)": [-6.1, -4.78]}, "the_same_at_the_k_points_of_the_adatom's_runs,_which_can_miss_the_edges": {"r²SCAN+rVV10": [-5.9, -4.95], "HSE06+D3(BJ)": [-6.1, -4.78]}}, "free_atom": {"moment_muB": {"r²SCAN+rVV10": 1.0, "rev-vdW-DF2": 1.0, "PBEsol": 1.0, "HSE06+D3(BJ)": 1.0}}, "notes_on_the_results": {"doubts": ["In r²SCAN+rVV10 the lowest site, saddle of the hop and other site 1 have partly filled or nearly touching levels, so the energy and moment there may depend on the cell and the k-mesh, and no polaron was sought.", "For the lowest site, the program warned in HSE06+D3(BJ) of excitonic instability.", "In HSE06+D3(BJ) the lowest site and saddle of the hop have partly filled or nearly touching levels, so the energy and moment there may depend on the cell and the k-mesh, and no polaron was sought."]}, "run_times": ["r²SCAN+rVV10 scan of a sheet's lattice constant in the DFT code (3 atoms): 20 s on 8 vCPUs (AMD EPYC).", "r²SCAN+rVV10 relaxation of a clean slab (48 atoms): 264 s on 16 vCPUs (AMD EPYC).", "search for sites and paths on the learned potential PET-MAD-S v1.6.0 (49 atoms): 99 s on 8 vCPUs (AMD EPYC).", "r²SCAN+rVV10 single points that steer the search in the DFT code, 4 runs (49 atoms): 95 to 114 s each on 16 vCPUs (AMD EPYC).", "search for sites and paths on the learned potential PET-OMat-S v1.0.0, corrected to the DFT points so far, 5 runs (49 atoms): 46 to 130 s each on 8 vCPUs (AMD EPYC, Intel Xeon).", "r²SCAN+rVV10 points that settle a minimum, and its search for lower states, in the DFT code, 2 runs (49 atoms): 335 to 346 s each on 16 vCPUs (AMD EPYC).", "r²SCAN+rVV10 points that settle a saddle, and its search for lower states, in the DFT code (49 atoms): 465 s on 16 vCPUs (AMD EPYC).", "r²SCAN+rVV10 single point of a clean slab, with the search for lower states, in the DFT code (48 atoms): 337 s on 16 vCPUs (AMD EPYC).", "r²SCAN+rVV10 states of a free atom in the DFT code (1 atoms): 36 s on 8 vCPUs (AMD EPYC).", "r²SCAN+rVV10 single point of a clean slab, for its band edges, in the DFT code (48 atoms): 9 s on one H200.", "r²SCAN+rVV10 single points for the adatom's vibrations in the DFT code, 2 runs (49 atoms): 171 to 205 s each on 16 vCPUs (AMD EPYC).", "rev-vdW-DF2 scan of a sheet's lattice constant in the DFT code (3 atoms): 25 s on 8 vCPUs (AMD EPYC).", "rev-vdW-DF2 relaxation of a clean slab, 2 runs (48 atoms): 17 to 152 s each on 16 vCPUs (AMD EPYC).", "rev-vdW-DF2 single point of a clean slab, with the search for lower states, in the DFT code (48 atoms): 140 s on 16 vCPUs (AMD EPYC).", "rev-vdW-DF2 states of a free atom in the DFT code (1 atoms): 24 s on 8 vCPUs (AMD EPYC).", "rev-vdW-DF2 points that settle a minimum, and its search for lower states, in the DFT code (49 atoms): 184 s on 16 vCPUs (AMD EPYC).", "rev-vdW-DF2 points that settle a saddle, and its search for lower states, in the DFT code (49 atoms): 235 s on 16 vCPUs (AMD EPYC).", "PBEsol scan of a sheet's lattice constant in the DFT code (3 atoms): 18 s on 8 vCPUs (AMD EPYC).", "PBEsol relaxation of a clean slab, 2 runs (48 atoms): 10 to 121 s each on 16 vCPUs (AMD EPYC).", "PBEsol single point of a clean slab, with the search for lower states, in the DFT code (48 atoms): 131 s on 16 vCPUs (AMD EPYC).", "PBEsol states of a free atom in the DFT code (1 atoms): 11 s on 8 vCPUs (AMD EPYC).", "PBEsol points that settle a minimum, and its search for lower states, in the DFT code (49 atoms): 175 s on 16 vCPUs (AMD EPYC).", "PBEsol points that settle a saddle, and its search for lower states, in the DFT code (49 atoms): 216 s on 16 vCPUs (AMD EPYC).", "HSE06+D3(BJ) single point of a clean slab, with the search for lower states, in the DFT code (48 atoms): 53 s on one H200.", "HSE06+D3(BJ) states of a free atom in the DFT code (1 atoms): 23 s on 8 vCPUs (AMD EPYC).", "HSE06+D3(BJ) single point of a clean slab, for its band edges, in the DFT code (48 atoms): 15 s on one H200.", "HSE06+D3(BJ) single points, with the search for lower states, in the DFT code (49 atoms): 94 s on one H200."]}